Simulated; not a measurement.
{"formula": "Ca3Cu2O5", "space_group": "Immm", "property": "altermagnetism and spin splitting", "method": {"name": "r²SCAN", "program": "dft", "known_error": "Its classing of a given order agreed with a second analysis for all 137 antiferromagnets in our tests, so it is as sure as the calculated order and structure."}, "notes": ["The remaining notes are on the crystal's structure and ground state.", "r²SCAN can choose the wrong magnetic order, or give one to a crystal that really has none."], "caution": "The crystal's structure or ground state is in some doubt; see the notes after the results.", "values": {"is_altermagnet": false, "largest_spin_moment_within_a_sphere_μB": 0.48}, "structure": {"cell": {"a": 3.215, "b": 3.803, "c": 19.792}, "sites": [["Ca", "2a", 0, 0, 0], ["Ca", "4i", 0, 0, 0.1879], ["Cu", "4i", 0, 0, 0.4024], ["O", "2c", 0.5, 0.5, 0], ["O", "4i", 0, 0, 0.3046], ["O", "4j", 0.5, 0, 0.0962]], "relaxed_in": "r²SCAN", "starting_structure": "a calculated one, made by putting other elements into a structure from the Materials Project or the Crystallography Open Database and relaxing it with the learned potential PET-OMat"}, "ground_state": {"method": "r²SCAN", "program": "dft", "energy_above_hull_meV_per_atom": 4, "magnetic_order": "antiferromagnetic"}, "notes_on_the_results": {"notes": ["In the calculated order, spins are opposed in all of the Cu–Cu pairs at 3.21 Å and in all at 3.80 Å. The real crystal's pattern can be another.", "It isn't an altermagnet, since a translation takes one spin's atoms to the other's, which makes the two spins' bands the same at every k-point. None of the orders that were searched is one.", "The remaining notes are on the crystal's structure and ground state.", "Without a U, the gap in r²SCAN of a compound with moments on an open d shell can be several times too narrow."]}}